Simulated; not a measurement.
{"formula": "ZrSnS3", "space_group": "Pnma", "property": "the optical frequencies, with the atoms that move in each", "method": {"name": "lattice dynamics at Γ, starting from the crystal as relaxed in HSEsol", "program": "our DFT code", "run_in": "HSEsol", "as_run": ["Our DFT code calculated the vibrations at Γ by perturbation theory in HSEsol, for the relaxed crystal. The force constants come from a coarser k-mesh than usual, and are corrected by the change that r²SCAN shows between the two."], "in_general": "The harmonic frequencies at the zone centre of the primitive cell are calculated in the ground state's own method and magnetic order, for a metal or an insulator. They leave out the longitudinal shift, anharmonicity and the rest of the zone, so they can't show that a crystal is stable. Against 15 or more crystals' measurements, r²SCAN's and HSE06's highest frequency was typically 2 or 3% off, more if soft. Our DFT code gives the force constants, or VASP the forces on displaced atoms, from which our own scripts take them. The scripts impose the crystal's symmetry and the acoustic sum rule, and find the modes."}, "notes": ["Our DFT code calculated the vibrations at Γ by perturbation theory in HSEsol, for the relaxed crystal. The force constants come from a coarser k-mesh than usual, and are corrected by the change that r²SCAN shows between the two."], "values": {"lowest_optical_vibration_at_Γ_in_cm⁻¹": 30, "highest_vibration_at_Γ_without_the_longitudinal_shift_in_cm⁻¹": 347}, "structure": {"cell": {"a": 9.245, "b": 3.697, "c": 13.807}, "sites": [["Zr", "4c", 0.1611, 0.25, 0.0487], ["Sn", "4c", 0.0465, 0.25, 0.6696], ["S", "4c", 0.0118, 0.25, 0.8925], ["S", "4c", 0.1707, 0.25, 0.493], ["S", "4c", 0.2704, 0.25, 0.2156]], "relaxed_in": "HSEsol", "starting_structure": "a measured one from the Crystallography Open Database"}, "notes_on_the_results": {"notes": ["Optical vibrations at Γ in cm⁻¹, each with the element that has the largest share of its kinetic energy: 30 (41% Sn), 31 (41% Sn), 38 (87% Sn), 42 (84% Sn), 48 (78% Sn), 51 (76% Sn), 54 (77% Sn), 56 (48% Sn), 66 (54% Sn), 66 (63% Zr), 70 (57% Zr), 72 (45% Sn), 73 (47% Sn), 75 (50% Zr), 84 (76% Sn), 85 (78% Zr), 86 (79% Zr), 121 (44% Sn), 122 (46% Sn), 161 (47% Zr), 163 (56% Zr), 178 (70% S), 178 (67% S), 196 (88% S), 198 (87% S), 198 (85% S), 201 (84% S), 210 (86% S), 219 (88% S), 227 (90% S), 228 (90% S), 230 (89% S), 231 (89% S), 244 (99% S), 245 (75% S), 245 (99% S), 249 (73% S), 254 (99% S), 254 (99% S), 260 (89% S), 266 (85% S), 269 (82% S), 269 (83% S), 275 (99% S), 288 (98% S), 295 (73% S), 298 (80% S), 302 (74% S), 310 (86% S), 317 (76% S), 318 (59% S), 321 (87% S), 330 (97% S), 330 (96% S), 334 (90% S), 344 (74% S), 347 (65% S). In a polar crystal these are the transverse frequencies.", "Each element's frequency in cm⁻¹, if one of its atoms moved in every primitive cell, all in step, with the other atoms held, as a root mean square over sites and directions: Zr 175, Sn 111 and S 248. That leaves out the forces between an atom and its own copies, the nearest 3.7 Å away, so an atom that moved alone could be far faster. The root mean square of all the frequencies at Γ, with the three acoustic ones as zero, is 213 cm⁻¹."]}, "run_times": {"this_calculation": ["Our DFT code, HSEsol DFPT Γ-point phonons with their ground state (20 atoms, 10 k-points): 12 min on 32 vCPUs (AMD EPYC).", "Our DFT code, r²SCAN DFPT Γ-point phonons with their ground state, 2 runs (20 atoms): 54 s (10 k-points) and 70 s (60 k-points) on 16 vCPUs.", "Together these used 6.8 vCPU-hours."]}}